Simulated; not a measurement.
{"series": "Core levels of the products of the adsorption of Hacac on bare oxides", "what_changes": "the oxide", "about": "These values are gathered from the members' own records, and the series may have further members that aren't given here. A pair of members is compared in the methods that have both. The methods disagree on it if two put it in opposite orders, each by more than any stated margin, and it's otherwise too close to tell if one is within that margin. Signs are counted likewise. A percentage is null where the mean size is within the margin. Agreement between methods doesn't show that they're right.", "quantities": [{"quantity": "O 1s binding energy from the clean face's vacuum level, in eV", "methods_and_checks": ["Plane-wave PAW DFT in VASP 6.6.1, as the difference of total energies with and without a core hole, corrected on a surface for the hole's periodic images. Each functional takes the same structure, which r²SCAN+rVV10 in our DFT code relaxed, mostly from a learned potential's proposal. Each element's binding energies are tied to one measured line, so the functionals' agreement on their size shows little, and it's their changes between members that test them. The runs have a frozen core, and on our test molecules r²SCAN's 2p shifts of Al, Si, P and S were on average 6 to 7% larger than all-electron PySCF's, by up to 0.6 eV, and some metals' were off by as large a share or more. A small shift whose initial- and final-state parts nearly cancel can be off by a larger one. A member with unlike atoms of an element gives the sort that its note names. Unless the quantity names an element, that atom can be of another element from one member to the next, as the one that binds comes first. Outside metals each face has its own zero, its vacuum level, so a change of binding energy between faces includes that of their potentials, and spectra wouldn't show it as it stands. Members can differ in their site and coverage, and their own records have the known errors."], "members": [{"member": "bare MgO(100)", "note": "1s of O in C5H7O2, bonded to C, and to Mg of the surface", "r²SCAN": 535.47, "HSE06": 535.35, "PBEsol": 535.57}, {"member": "bare α-Al₂O₃(0001)", "note": "1s of O in C5H7O2, bonded to C, and to Al of the surface", "r²SCAN": 537.42, "HSE06": 537.37, "PBEsol": 537.48}, {"member": "bare wurtzite ZnO(10-10)", "note": "1s of O in C5H7O2, bonded to C, and to Zn of the surface", "r²SCAN": 536.89, "HSE06": 536.84, "PBEsol": 536.92}, {"member": "bare β-Ga₂O₃(010)", "note": "1s of O in C5H7O2, bonded to C, and to Ga of the surface; its sort is unchecked against measurements", "r²SCAN": 538.3, "HSE06": 538.28, "PBEsol": 538.33}, {"member": "bare bixbyite Y₂O₃(111)", "note": "1s of O in C5H7O2, bonded to C, and to 2 Y of the surface; its sort is unchecked against measurements", "r²SCAN": 536.61, "HSE06": 536.54, "PBEsol": 536.64}, {"member": "bare monoclinic ZrO₂(-111)", "note": "1s of O in C5H7O2, bonded to C, and to Zr of the surface; its sort is unchecked against measurements", "r²SCAN": 536.57, "HSE06": 536.53, "PBEsol": 536.66}, {"member": "bare bixbyite In₂O₃(111)", "note": "1s of O in C5H7O2, bonded to C, and to In of the surface", "r²SCAN": 536.75, "HSE06": 536.68, "PBEsol": 536.76}, {"member": "bare rutile SnO₂(110)", "note": "1s of O in C5H7O2, bonded to C, and to Sn of the surface; its sort is unchecked against measurements", "r²SCAN": 537.73, "HSE06": 537.76, "PBEsol": 537.61}, {"member": "bare hexagonal La₂O₃(0001)", "note": "1s of O in C5H7O2, bonded to C, and to 3 La of the surface; its own record has a doubt; its sort is unchecked against measurements. Its energy was slow to settle, as La₂O₃'s is without a hole too.", "r²SCAN": 536.15, "HSE06": 536.11, "PBEsol": 536.2}, {"member": "bare monoclinic HfO₂(-111)", "note": "1s of O in C5H7O2, bonded to C, and to Hf of the surface; its sort is unchecked against measurements", "r²SCAN": 536.79, "HSE06": 536.74, "PBEsol": 536.88}], "agreement": {"margin": 0.1, "all methods": {"on_each_member's_sign": {"agree": 10, "disagree": 0}, "on_each_pair's_order": {"agree": 41, "disagree": 0, "too_close_to_tell": 4}}, "HSE06 against r²SCAN": {"on_each_member's_sign": {"agree": 10, "disagree": 0}, "on_each_pair's_order": {"agree": 42, "disagree": 0, "too_close_to_tell": 3}, "mean_difference": -0.048, "mean_absolute_difference_as_percent_of_the_mean_size": 0.0, "mean_absolute_difference_in_changes_between_members_as_percent_of_their_mean_size": 4.5}, "PBEsol against r²SCAN": {"on_each_member's_sign": {"agree": 10, "disagree": 0}, "on_each_pair's_order": {"agree": 41, "disagree": 0, "too_close_to_tell": 4}, "mean_difference": 0.037, "mean_absolute_difference_as_percent_of_the_mean_size": 0.0, "mean_absolute_difference_in_changes_between_members_as_percent_of_their_mean_size": 7.1}}}, {"quantity": "shift from free Hacac's O bonded to C, in eV", "methods_and_checks": ["Plane-wave PAW DFT in VASP 6.6.1, as the difference of total energies with and without a core hole, corrected on a surface for the hole's periodic images. Each functional takes the same structure, which r²SCAN+rVV10 in our DFT code relaxed, mostly from a learned potential's proposal. Each element's binding energies are tied to one measured line, so the functionals' agreement on their size shows little, and it's their changes between members that test them. The runs have a frozen core, and on our test molecules r²SCAN's 2p shifts of Al, Si, P and S were on average 6 to 7% larger than all-electron PySCF's, by up to 0.6 eV, and some metals' were off by as large a share or more. A small shift whose initial- and final-state parts nearly cancel can be off by a larger one. A member with unlike atoms of an element gives the sort that its note names. Unless the quantity names an element, that atom can be of another element from one member to the next, as the one that binds comes first. Outside metals each face has its own zero, its vacuum level, so a change of binding energy between faces includes that of their potentials, and spectra wouldn't show it as it stands. Members can differ in their site and coverage, and their own records have the known errors."], "members": [{"member": "bare MgO(100)", "note": "1s of O in C5H7O2, bonded to C, and to Mg of the surface; counted from free Hacac's O bonded to C", "r²SCAN": -1.74, "HSE06": -1.83, "PBEsol": -1.76}, {"member": "bare α-Al₂O₃(0001)", "note": "1s of O in C5H7O2, bonded to C, and to Al of the surface; counted from free Hacac's O bonded to C", "r²SCAN": 0.21, "HSE06": 0.19, "PBEsol": 0.16}, {"member": "bare wurtzite ZnO(10-10)", "note": "1s of O in C5H7O2, bonded to C, and to Zn of the surface; counted from free Hacac's O bonded to C", "r²SCAN": -0.32, "PBEsol": -0.41}, {"member": "bare β-Ga₂O₃(010)", "note": "1s of O in C5H7O2, bonded to C, and to Ga of the surface; counted from free Hacac's O bonded to C; its sort is unchecked against measurements", "r²SCAN": 1.08, "HSE06": 1.1, "PBEsol": 1.0}, {"member": "bare bixbyite Y₂O₃(111)", "note": "1s of O in C5H7O2, bonded to C, and to 2 Y of the surface; counted from free Hacac's O bonded to C; its sort is unchecked against measurements", "r²SCAN": -0.61, "HSE06": -0.64, "PBEsol": -0.69}, {"member": "bare monoclinic ZrO₂(-111)", "note": "1s of O in C5H7O2, bonded to C, and to Zr of the surface; counted from free Hacac's O bonded to C; its sort is unchecked against measurements", "r²SCAN": -0.64, "HSE06": -0.66, "PBEsol": -0.67}, {"member": "bare bixbyite In₂O₃(111)", "note": "1s of O in C5H7O2, bonded to C, and to In of the surface; counted from free Hacac's O bonded to C", "r²SCAN": -0.46, "HSE06": -0.5, "PBEsol": -0.57}, {"member": "bare rutile SnO₂(110)", "note": "1s of O in C5H7O2, bonded to C, and to Sn of the surface; counted from free Hacac's O bonded to C; its sort is unchecked against measurements", "r²SCAN": 0.52, "HSE06": 0.58, "PBEsol": 0.28}, {"member": "bare hexagonal La₂O₃(0001)", "note": "1s of O in C5H7O2, bonded to C, and to 3 La of the surface; counted from free Hacac's O bonded to C; its own record has a doubt; its sort is unchecked against measurements. Its energy was slow to settle, as La₂O₃'s is without a hole too.", "r²SCAN": -1.07, "HSE06": -1.08, "PBEsol": -1.13}, {"member": "bare monoclinic HfO₂(-111)", "note": "1s of O in C5H7O2, bonded to C, and to Hf of the surface; counted from free Hacac's O bonded to C; its sort is unchecked against measurements", "r²SCAN": -0.42, "HSE06": -0.44, "PBEsol": -0.45}]}, {"quantity": "C 1s binding energy from the clean face's vacuum level, in eV", "methods_and_checks": ["Plane-wave PAW DFT in VASP 6.6.1, as the difference of total energies with and without a core hole, corrected on a surface for the hole's periodic images. Each functional takes the same structure, which r²SCAN+rVV10 in our DFT code relaxed, mostly from a learned potential's proposal. Each element's binding energies are tied to one measured line, so the functionals' agreement on their size shows little, and it's their changes between members that test them. The runs have a frozen core, and on our test molecules r²SCAN's 2p shifts of Al, Si, P and S were on average 6 to 7% larger than all-electron PySCF's, by up to 0.6 eV, and some metals' were off by as large a share or more. A small shift whose initial- and final-state parts nearly cancel can be off by a larger one. A member with unlike atoms of an element gives the sort that its note names. Unless the quantity names an element, that atom can be of another element from one member to the next, as the one that binds comes first. Outside metals each face has its own zero, its vacuum level, so a change of binding energy between faces includes that of their potentials, and spectra wouldn't show it as it stands. Members can differ in their site and coverage, and their own records have the known errors."], "members": [{"member": "bare MgO(100)", "note": "1s of C in C5H7O2, bonded to O and 2 C; its own record has a doubt. Its energy was slow to settle, probably as electrons drifted into a level that the hole pulls down, so every functional's value may include some or all of that transfer.", "r²SCAN": 291.15, "HSE06": 291.31, "PBEsol": 291.13}, {"member": "bare α-Al₂O₃(0001)", "note": "1s of C in C5H7O2, bonded to O and 2 C; its own record has a doubt. Its energy was slow to settle, probably as electrons drifted into a level that the hole pulls down, so every functional's value may include some or all of that transfer. Its values, but for PBEsol's, are from a second start, which stops sooner, with less transfer of electrons, and where a transfer is real the first may be the better.", "HSE06": 292.77, "PBEsol": 292.42}, {"member": "bare wurtzite ZnO(10-10)", "note": "1s of C in C5H7O2, bonded to O and 2 C; its own record has a doubt. Its energy was slow to settle, probably as electrons drifted into a level that the hole pulls down, so every functional's value may include some or all of that transfer.", "HSE06": 292.29, "PBEsol": 291.89}, {"member": "bare β-Ga₂O₃(010)", "note": "1s of C in C5H7O2, bonded to O and 2 C; its own record has a doubt; its sort is unchecked against measurements. Its energy was slow to settle, probably as electrons drifted into a level that the hole pulls down, so every functional's value may include some or all of that transfer.", "HSE06": 293.58, "PBEsol": 293.19}, {"member": "bare bixbyite Y₂O₃(111)", "note": "1s of C in C5H7O2, bonded to O and 2 C; its own record has a doubt; its sort is unchecked against measurements. Its energy was slow to settle, probably as electrons drifted into a level that the hole pulls down, so every functional's value may include some or all of that transfer.", "HSE06": 292.24, "PBEsol": 291.91}, {"member": "bare monoclinic ZrO₂(-111)", "note": "1s of C in C5H7O2, bonded to O and 2 C; its sort is unchecked against measurements", "r²SCAN": 292.15, "HSE06": 292.35, "PBEsol": 292.1}, {"member": "bare bixbyite In₂O₃(111)", "note": "1s of C in C5H7O2, bonded to O and 2 C; its own record has a doubt. Its energy was slow to settle, probably as electrons drifted into a level that the hole pulls down, so every functional's value may include some or all of that transfer.", "HSE06": 292.48, "PBEsol": 292.13}, {"member": "bare rutile SnO₂(110)", "note": "1s of C in C5H7O2, bonded to O and 2 C; its own record has a doubt; its sort is unchecked against measurements. Its energy was slow to settle, probably as electrons drifted into a level that the hole pulls down, so every functional's value may include some or all of that transfer.", "HSE06": 293.19, "PBEsol": 292.71}, {"member": "bare hexagonal La₂O₃(0001)", "note": "1s of C in C5H7O2, bonded to O and 2 C; its own record has a doubt; its sort is unchecked against measurements. Its energy was slow to settle, as La₂O₃'s is without a hole too.", "r²SCAN": 291.69, "HSE06": 291.95, "PBEsol": 291.65}, {"member": "bare monoclinic HfO₂(-111)", "note": "1s of C in C5H7O2, bonded to O and 2 C; its own record has a doubt; its sort is unchecked against measurements. Its energy was slow to settle, probably as electrons drifted into a level that the hole pulls down, so every functional's value may include some or all of that transfer.", "HSE06": 292.52, "PBEsol": 292.27}]}, {"quantity": "shift from free Hacac's C bonded to O and 2 C, in eV", "methods_and_checks": ["Plane-wave PAW DFT in VASP 6.6.1, as the difference of total energies with and without a core hole, corrected on a surface for the hole's periodic images. Each functional takes the same structure, which r²SCAN+rVV10 in our DFT code relaxed, mostly from a learned potential's proposal. Each element's binding energies are tied to one measured line, so the functionals' agreement on their size shows little, and it's their changes between members that test them. The runs have a frozen core, and on our test molecules r²SCAN's 2p shifts of Al, Si, P and S were on average 6 to 7% larger than all-electron PySCF's, by up to 0.6 eV, and some metals' were off by as large a share or more. A small shift whose initial- and final-state parts nearly cancel can be off by a larger one. A member with unlike atoms of an element gives the sort that its note names. Unless the quantity names an element, that atom can be of another element from one member to the next, as the one that binds comes first. Outside metals each face has its own zero, its vacuum level, so a change of binding energy between faces includes that of their potentials, and spectra wouldn't show it as it stands. Members can differ in their site and coverage, and their own records have the known errors."], "members": [{"member": "bare MgO(100)", "note": "1s of C in C5H7O2, bonded to O and 2 C; counted from free Hacac's C bonded to O and 2 C (the mean of 2 such atoms, at 292.87 eV in r²SCAN); its own record has a doubt. Its energy was slow to settle, probably as electrons drifted into a level that the hole pulls down, so every functional's value may include some or all of that transfer.", "r²SCAN": -1.72, "HSE06": -1.73, "PBEsol": -1.73}, {"member": "bare α-Al₂O₃(0001)", "note": "1s of C in C5H7O2, bonded to O and 2 C; counted from free Hacac's C bonded to O and 2 C (the mean of 2 such atoms, at 292.87 eV in r²SCAN); its own record has a doubt. Its energy was slow to settle, probably as electrons drifted into a level that the hole pulls down, so every functional's value may include some or all of that transfer. Its values, but for PBEsol's, are from a second start, which stops sooner, with less transfer of electrons, and where a transfer is real the first may be the better.", "HSE06": -0.28}, {"member": "bare wurtzite ZnO(10-10)", "note": "1s of C in C5H7O2, bonded to O and 2 C; counted from free Hacac's C bonded to O and 2 C (the mean of 2 such atoms, at 292.87 eV in r²SCAN); its own record has a doubt. Its energy was slow to settle, probably as electrons drifted into a level that the hole pulls down, so every functional's value may include some or all of that transfer.", "HSE06": -0.75, "PBEsol": -0.96}, {"member": "bare β-Ga₂O₃(010)", "note": "1s of C in C5H7O2, bonded to O and 2 C; counted from free Hacac's C bonded to O and 2 C (the mean of 2 such atoms, at 292.87 eV in r²SCAN); its own record has a doubt; its sort is unchecked against measurements. Its energy was slow to settle, probably as electrons drifted into a level that the hole pulls down, so every functional's value may include some or all of that transfer.", "HSE06": 0.53, "PBEsol": 0.33}, {"member": "bare bixbyite Y₂O₃(111)", "note": "1s of C in C5H7O2, bonded to O and 2 C; counted from free Hacac's C bonded to O and 2 C (the mean of 2 such atoms, at 292.87 eV in r²SCAN); its own record has a doubt; its sort is unchecked against measurements. Its energy was slow to settle, probably as electrons drifted into a level that the hole pulls down, so every functional's value may include some or all of that transfer.", "HSE06": -0.8, "PBEsol": -0.94}, {"member": "bare monoclinic ZrO₂(-111)", "note": "1s of C in C5H7O2, bonded to O and 2 C; counted from free Hacac's C bonded to O and 2 C (the mean of 2 such atoms, at 292.87 eV in r²SCAN); its sort is unchecked against measurements", "r²SCAN": -0.72, "HSE06": -0.7, "PBEsol": -0.75}, {"member": "bare bixbyite In₂O₃(111)", "note": "1s of C in C5H7O2, bonded to O and 2 C; counted from free Hacac's C bonded to O and 2 C (the mean of 2 such atoms, at 292.87 eV in r²SCAN); its own record has a doubt. Its energy was slow to settle, probably as electrons drifted into a level that the hole pulls down, so every functional's value may include some or all of that transfer.", "HSE06": -0.57, "PBEsol": -0.72}, {"member": "bare rutile SnO₂(110)", "note": "1s of C in C5H7O2, bonded to O and 2 C; counted from free Hacac's C bonded to O and 2 C (the mean of 2 such atoms, at 292.87 eV in r²SCAN); its own record has a doubt; its sort is unchecked against measurements. Its energy was slow to settle, probably as electrons drifted into a level that the hole pulls down, so every functional's value may include some or all of that transfer.", "HSE06": 0.14, "PBEsol": -0.14}, {"member": "bare hexagonal La₂O₃(0001)", "note": "1s of C in C5H7O2, bonded to O and 2 C; counted from free Hacac's C bonded to O and 2 C (the mean of 2 such atoms, at 292.87 eV in r²SCAN); its own record has a doubt; its sort is unchecked against measurements. Its energy was slow to settle, as La₂O₃'s is without a hole too.", "r²SCAN": -1.18, "HSE06": -1.09, "PBEsol": -1.2}, {"member": "bare monoclinic HfO₂(-111)", "note": "1s of C in C5H7O2, bonded to O and 2 C; counted from free Hacac's C bonded to O and 2 C (the mean of 2 such atoms, at 292.87 eV in r²SCAN); its own record has a doubt; its sort is unchecked against measurements. Its energy was slow to settle, probably as electrons drifted into a level that the hole pulls down, so every functional's value may include some or all of that transfer.", "HSE06": -0.52, "PBEsol": -0.58}]}, {"quantity": "shift from free Hacac's C bonded to H and 2 C, in eV", "methods_and_checks": ["Plane-wave PAW DFT in VASP 6.6.1, as the difference of total energies with and without a core hole, corrected on a surface for the hole's periodic images. Each functional takes the same structure, which r²SCAN+rVV10 in our DFT code relaxed, mostly from a learned potential's proposal. Each element's binding energies are tied to one measured line, so the functionals' agreement on their size shows little, and it's their changes between members that test them. The runs have a frozen core, and on our test molecules r²SCAN's 2p shifts of Al, Si, P and S were on average 6 to 7% larger than all-electron PySCF's, by up to 0.6 eV, and some metals' were off by as large a share or more. A small shift whose initial- and final-state parts nearly cancel can be off by a larger one. A member with unlike atoms of an element gives the sort that its note names. Unless the quantity names an element, that atom can be of another element from one member to the next, as the one that binds comes first. Outside metals each face has its own zero, its vacuum level, so a change of binding energy between faces includes that of their potentials, and spectra wouldn't show it as it stands. Members can differ in their site and coverage, and their own records have the known errors."], "members": [{"member": "bare MgO(100)", "note": "1s of C in C5H7O2, bonded to H and 2 C; counted from free Hacac's C bonded to H and 2 C", "r²SCAN": -1.78, "HSE06": -1.82, "PBEsol": -1.77}, {"member": "bare α-Al₂O₃(0001)", "note": "1s of C in C5H7O2, bonded to H and 2 C; counted from free Hacac's C bonded to H and 2 C", "r²SCAN": -0.32, "HSE06": -0.32, "PBEsol": -0.35}, {"member": "bare wurtzite ZnO(10-10)", "note": "1s of C in C5H7O2, bonded to H and 2 C; counted from free Hacac's C bonded to H and 2 C", "r²SCAN": -0.73, "HSE06": -0.71, "PBEsol": -0.8}, {"member": "bare β-Ga₂O₃(010)", "note": "1s of C in C5H7O2, bonded to H and 2 C; counted from free Hacac's C bonded to H and 2 C; its sort is unchecked against measurements", "r²SCAN": 0.49, "HSE06": 0.51, "PBEsol": 0.42}, {"member": "bare bixbyite Y₂O₃(111)", "note": "1s of C in C5H7O2, bonded to H and 2 C; counted from free Hacac's C bonded to H and 2 C; its sort is unchecked against measurements", "r²SCAN": -0.76, "HSE06": -0.76, "PBEsol": -0.82}, {"member": "bare monoclinic ZrO₂(-111)", "note": "1s of C in C5H7O2, bonded to H and 2 C; counted from free Hacac's C bonded to H and 2 C; its sort is unchecked against measurements", "r²SCAN": -0.76, "HSE06": -0.77, "PBEsol": -0.78}, {"member": "bare bixbyite In₂O₃(111)", "note": "1s of C in C5H7O2, bonded to H and 2 C; counted from free Hacac's C bonded to H and 2 C", "r²SCAN": -0.59, "HSE06": -0.59, "PBEsol": -0.65}, {"member": "bare rutile SnO₂(110)", "note": "1s of C in C5H7O2, bonded to H and 2 C; counted from free Hacac's C bonded to H and 2 C; its sort is unchecked against measurements", "r²SCAN": 0.04, "HSE06": 0.11, "PBEsol": -0.12}, {"member": "bare hexagonal La₂O₃(0001)", "note": "1s of C in C5H7O2, bonded to H and 2 C; counted from free Hacac's C bonded to H and 2 C; its own record has a doubt; its sort is unchecked against measurements. Its energy was slow to settle, as La₂O₃'s is without a hole too.", "r²SCAN": -1.1, "HSE06": -1.08, "PBEsol": -1.16}, {"member": "bare monoclinic HfO₂(-111)", "note": "1s of C in C5H7O2, bonded to H and 2 C; counted from free Hacac's C bonded to H and 2 C; its sort is unchecked against measurements", "r²SCAN": -0.59, "HSE06": -0.6, "PBEsol": -0.6}], "agreement": {"margin": 0.1, "all methods": {"on_each_member's_sign": {"agree": 9, "disagree": 1}, "on_each_pair's_order": {"agree": 41, "disagree": 0, "too_close_to_tell": 4}}, "HSE06 against r²SCAN": {"on_each_member's_sign": {"agree": 9, "disagree": 0, "too_close_to_tell": 1}, "on_each_pair's_order": {"agree": 41, "disagree": 0, "too_close_to_tell": 4}, "mean_difference": 0.007, "mean_absolute_difference_as_percent_of_the_mean_size": 2.7, "mean_absolute_difference_in_changes_between_members_as_percent_of_their_mean_size": 4.5}, "PBEsol against r²SCAN": {"on_each_member's_sign": {"agree": 9, "disagree": 0, "too_close_to_tell": 1}, "on_each_pair's_order": {"agree": 41, "disagree": 0, "too_close_to_tell": 4}, "mean_difference": -0.053, "mean_absolute_difference_as_percent_of_the_mean_size": 7.7, "mean_absolute_difference_in_changes_between_members_as_percent_of_their_mean_size": 7.3}}}, {"quantity": "shift from free Hacac's C bonded to 3 H and C, in eV", "methods_and_checks": ["Plane-wave PAW DFT in VASP 6.6.1, as the difference of total energies with and without a core hole, corrected on a surface for the hole's periodic images. Each functional takes the same structure, which r²SCAN+rVV10 in our DFT code relaxed, mostly from a learned potential's proposal. Each element's binding energies are tied to one measured line, so the functionals' agreement on their size shows little, and it's their changes between members that test them. The runs have a frozen core, and on our test molecules r²SCAN's 2p shifts of Al, Si, P and S were on average 6 to 7% larger than all-electron PySCF's, by up to 0.6 eV, and some metals' were off by as large a share or more. A small shift whose initial- and final-state parts nearly cancel can be off by a larger one. A member with unlike atoms of an element gives the sort that its note names. Unless the quantity names an element, that atom can be of another element from one member to the next, as the one that binds comes first. Outside metals each face has its own zero, its vacuum level, so a change of binding energy between faces includes that of their potentials, and spectra wouldn't show it as it stands. Members can differ in their site and coverage, and their own records have the known errors."], "members": [{"member": "bare MgO(100)", "note": "1s of C in C5H7O2, bonded to 3 H and C; counted from free Hacac's C bonded to 3 H and C (the mean of 2 such atoms, at 291.05 eV in r²SCAN, which lie from 290.88 to 291.21)", "r²SCAN": -1.52, "HSE06": -1.53, "PBEsol": -1.53}, {"member": "bare α-Al₂O₃(0001)", "note": "1s of C in C5H7O2, bonded to 3 H and C; counted from free Hacac's C bonded to 3 H and C (the mean of 2 such atoms, at 291.05 eV in r²SCAN, which lie from 290.88 to 291.21)", "r²SCAN": -0.68, "HSE06": -0.69, "PBEsol": -0.72}, {"member": "bare wurtzite ZnO(10-10)", "note": "1s of C in C5H7O2, bonded to 3 H and C; counted from free Hacac's C bonded to 3 H and C (the mean of 2 such atoms, at 291.05 eV in r²SCAN, which lie from 290.88 to 291.21)", "r²SCAN": -0.78, "HSE06": -0.73, "PBEsol": -0.86}, {"member": "bare β-Ga₂O₃(010)", "note": "1s of C in C5H7O2, bonded to 3 H and C; counted from free Hacac's C bonded to 3 H and C (the mean of 2 such atoms, at 291.05 eV in r²SCAN, which lie from 290.88 to 291.21); its sort is unchecked against measurements", "PBEsol": -0.04}, {"member": "bare bixbyite Y₂O₃(111)", "note": "1s of C in C5H7O2, bonded to 3 H and C; counted from free Hacac's C bonded to 3 H and C (the mean of 2 such atoms, at 291.05 eV in r²SCAN, which lie from 290.88 to 291.21); its sort is unchecked against measurements", "r²SCAN": -0.65, "HSE06": -0.63, "PBEsol": -0.72}, {"member": "bare monoclinic ZrO₂(-111)", "note": "1s of C in C5H7O2, bonded to 3 H and C; counted from free Hacac's C bonded to 3 H and C (the mean of 2 such atoms, at 291.05 eV in r²SCAN, which lie from 290.88 to 291.21); its sort is unchecked against measurements", "r²SCAN": -0.92, "HSE06": -0.91, "PBEsol": -0.94}, {"member": "bare bixbyite In₂O₃(111)", "note": "1s of C in C5H7O2, bonded to 3 H and C; counted from free Hacac's C bonded to 3 H and C (the mean of 2 such atoms, at 291.05 eV in r²SCAN, which lie from 290.88 to 291.21)", "r²SCAN": -0.78, "HSE06": -0.77, "PBEsol": -0.86}, {"member": "bare rutile SnO₂(110)", "note": "1s of C in C5H7O2, bonded to 3 H and C; counted from free Hacac's C bonded to 3 H and C (the mean of 2 such atoms, at 291.05 eV in r²SCAN, which lie from 290.88 to 291.21); its sort is unchecked against measurements", "r²SCAN": -0.2, "HSE06": -0.12, "PBEsol": -0.36}, {"member": "bare hexagonal La₂O₃(0001)", "note": "1s of C in C5H7O2, bonded to 3 H and C; counted from free Hacac's C bonded to 3 H and C (the mean of 2 such atoms, at 291.05 eV in r²SCAN, which lie from 290.88 to 291.21); its own record has a doubt; its sort is unchecked against measurements. Its energy was slow to settle, as La₂O₃'s is without a hole too.", "r²SCAN": -1.12, "HSE06": -1.07, "PBEsol": -1.17}, {"member": "bare monoclinic HfO₂(-111)", "note": "1s of C in C5H7O2, bonded to 3 H and C; counted from free Hacac's C bonded to 3 H and C (the mean of 2 such atoms, at 291.05 eV in r²SCAN, which lie from 290.88 to 291.21); its sort is unchecked against measurements", "r²SCAN": -0.79, "HSE06": -0.79, "PBEsol": -0.82}]}, {"quantity": "shift from the substrate's own line, of a surface atom that the species has changed, in eV", "methods_and_checks": ["Plane-wave PAW DFT in VASP 6.6.1, as the difference of total energies with and without a core hole, corrected on a surface for the hole's periodic images. Each functional takes the same structure, which r²SCAN+rVV10 in our DFT code relaxed, mostly from a learned potential's proposal. Each element's binding energies are tied to one measured line, so the functionals' agreement on their size shows little, and it's their changes between members that test them. The runs have a frozen core, and on our test molecules r²SCAN's 2p shifts of Al, Si, P and S were on average 6 to 7% larger than all-electron PySCF's, by up to 0.6 eV, and some metals' were off by as large a share or more. A small shift whose initial- and final-state parts nearly cancel can be off by a larger one. A member with unlike atoms of an element gives the sort that its note names. Unless the quantity names an element, that atom can be of another element from one member to the next, as the one that binds comes first. Outside metals each face has its own zero, its vacuum level, so a change of binding energy between faces includes that of their potentials, and spectra wouldn't show it as it stands. Members can differ in their site and coverage, and their own records have the known errors."], "members": [{"member": "bare MgO(100)", "note": "2p3/2 of surface Mg bonded to 5 O, and to O of the species", "r²SCAN": 0.53, "HSE06": 0.58, "PBEsol": 0.53}, {"member": "bare α-Al₂O₃(0001)", "note": "2p3/2 of surface Al bonded to 3 O, and to O of the species; the mean of 1 at -0.09 and 1 at 0.49 in r²SCAN", "r²SCAN": 0.2, "HSE06": 0.26, "PBEsol": 0.29}, {"member": "bare wurtzite ZnO(10-10)", "note": "2p3/2 of surface Zn bonded to 3 O, and to 2 O of the species", "r²SCAN": 0.37, "HSE06": 0.38, "PBEsol": 0.33}, {"member": "bare β-Ga₂O₃(010)", "note": "2p3/2 of surface Ga bonded to 3 O, and to O of the species; the mean of 1 at -0.13 and 1 at 0.71 in r²SCAN; its sort is unchecked against measurements", "r²SCAN": 0.29, "HSE06": 0.29, "PBEsol": 0.31}, {"member": "bare bixbyite Y₂O₃(111)", "note": "3d5/2 of surface Y bonded to 5 O, and to 2 O of the species; its sort is unchecked against measurements", "r²SCAN": 0.35, "HSE06": 0.36, "PBEsol": 0.31}, {"member": "bare monoclinic ZrO₂(-111)", "note": "3d5/2 of surface Zr bonded to 6 O, and to O of the species; its sort is unchecked against measurements", "r²SCAN": 0.09, "HSE06": 0.11, "PBEsol": 0.07}, {"member": "bare bixbyite In₂O₃(111)", "note": "3d5/2 of surface In bonded to 5 O, and to O of the species", "r²SCAN": 0.14, "HSE06": 0.14, "PBEsol": 0.14}, {"member": "bare rutile SnO₂(110)", "note": "3d5/2 of surface Sn bonded to 5 O, and to O of the species; its sort is unchecked against measurements", "r²SCAN": 0.19, "HSE06": 0.2, "PBEsol": 0.19}, {"member": "bare hexagonal La₂O₃(0001)", "note": "1s of surface O bonded to H and 3 La; its own record has a doubt; its sort is unchecked against measurements. Its energy was slow to settle, as La₂O₃'s is without a hole too.", "r²SCAN": 2.67, "HSE06": 2.74, "PBEsol": 2.41}, {"member": "bare monoclinic HfO₂(-111)", "note": "4f7/2 of surface Hf bonded to 6 O, and to O of the species; its sort is unchecked against measurements", "r²SCAN": 0.09, "HSE06": 0.11, "PBEsol": 0.08}], "agreement": {"margin": 0.1, "all methods": {"on_each_member's_sign": {"agree": 8, "disagree": 0, "too_close_to_tell": 2}, "on_each_pair's_order": {"agree": 30, "disagree": 0, "too_close_to_tell": 15}}, "HSE06 against r²SCAN": {"on_each_member's_sign": {"agree": 8, "disagree": 0, "too_close_to_tell": 2}, "on_each_pair's_order": {"agree": 31, "disagree": 0, "too_close_to_tell": 14}, "mean_difference": 0.025, "mean_absolute_difference_as_percent_of_the_mean_size": 5.1, "mean_absolute_difference_in_changes_between_members_as_percent_of_their_mean_size": 4.6}, "PBEsol against r²SCAN": {"on_each_member's_sign": {"agree": 8, "disagree": 0, "too_close_to_tell": 2}, "on_each_pair's_order": {"agree": 30, "disagree": 0, "too_close_to_tell": 15}, "mean_difference": -0.026, "mean_absolute_difference_as_percent_of_the_mean_size": 9.8, "mean_absolute_difference_in_changes_between_members_as_percent_of_their_mean_size": 13.7}}}]}